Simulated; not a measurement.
{"formula": "Bi4O7", "space_group": "P-1", "property": "band gap under pressure", "method": {"name": "r²SCAN, from cells of slightly less and more volume with the shape and atoms relaxed, at 0 K", "program": "dft", "known_error": "In our tests of r²SCAN on nine mostly stiff crystals without moments, the gap's dE/d ln V was on average 1.0 eV from the measured one and its dE/dP 7 meV per GPa, though a soft crystal's error per GPa can be many times that."}, "notes": ["The slopes leave out spin–orbit coupling, which can change them.", "The remaining notes are on the crystal's structure and ground state.", "The gap in r²SCAN is typically 20 to 30% too narrow, by our tests."], "caution": "Some of these results are doubtful; see the notes after them.", "structure": {"cell": {"a": 6.77, "b": 7.01, "c": 7.816, "alpha": 72.7, "beta": 88.79, "gamma": 76.6}, "sites": [["Bi", "1a", 0, 0, 0], ["Bi", "1b", 0, 0, 0.5], ["Bi", "2i", 0.2635, 0.4889, 0.3809], ["Bi", "2i", 0.2737, 0.5203, 0.8749], ["Bi", "2i", 0.4842, 0.0067, 0.7586], ["O", "2i", 0.1115, 0.9113, 0.7733], ["O", "2i", 0.102, 0.6819, 0.535], ["O", "2i", 0.1068, 0.6836, 0.1302], ["O", "2i", 0.2859, 0.0462, 0.4371], ["O", "2i", 0.2842, 0.0677, 0.0237], ["O", "2i", 0.4758, 0.376, 0.6905], ["O", "2i", 0.4739, 0.3386, 0.132]], "relaxed_in": "r²SCAN", "starting_structure": "a measured one from the Crystallography Open Database"}, "values": {"gap_slope_with_pressure_meV_per_GPa": -5.1, "gap_slope_with_log_volume_eV": 0.39, "least_direct_gap_slope_with_log_volume_eV": 1.45, "hydrostatic_bulk_modulus_GPa": 75.9}, "measured": ["Measured: bulk modulus 101 GPa (synchrotron powder XRD in a diamond anvil cell)."], "ground_state": {"method": "r²SCAN", "program": "dft", "energy_above_hull_meV_per_atom": 0, "band_gap_eV": 1.53, "band_gap_with_spin_orbit_eV": 1.49, "magnetic_order": "none"}, "notes_on_the_results": {"notes": ["With 2% less and more volume (steps of 0.02 in ln V), and the shape and atoms relaxed, the pressure changes by +1.67 and −1.36 GPa, which is a bulk modulus of 75.9 GPa. Each 1% of volume changes a by 0.37%, b by 0.50% and c by 0.17%, and the angles too.", "The r²SCAN gap changes by −6 meV when squeezed and by +9 meV when stretched, so dE/d ln V is 0.39 eV and dE/dP is −5.1 meV per GPa.", "The least direct gap changes by −27 meV when squeezed and by +32 meV when stretched, so its dE/d ln V is 1.45 eV and its dE/dP is −19.1 meV per GPa.", "A slope of under 1 eV in the volume is within the method's error, so even its sign is unsure."]}, "run_times": {"this_property": ["r²SCAN relaxation in a fixed cell, 11 runs (22 atoms, 120 k-points): from 54 s (3 steps) to 4.4 min (12 steps) on 16 vCPUs, summing to 29 min.", "r²SCAN single point with band energies, 3 runs (22 atoms, 36 k-points): from 17 s (bands at 86 k-points) to 38 s (bands at 80 k-points) on 16 vCPUs, summing to 72 s.", "Together these used 8.0 vCPU-hours."]}}